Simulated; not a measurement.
{"formula": "MoCrNiIr", "space_group": "Pmmm", "property": "Mössbauer parameters", "of": {"nucleus": "193Ir"}, "method": {"name": "r²SCAN", "program": "dft", "known_error": "These runs use the DFT code's usual PAW data, as the ground state did."}, "notes": ["The hyperfine field rests on the calculated magnetic order, leaves out its orbital and dipolar parts, which can be as large, and isn't given as a value. It has hardly been tested at this nucleus, and may be several times off.", "Spin–orbit coupling is left out, which can move the gradients at and beside Ir. In our tests it moved some heavy elements' by next to nothing, and Bi's in Bi₂Se₃ by over half.", "The gradients are those of the magnetic state, whose order, uneven filling of the orbitals or slight distortion can give a site a gradient or an asymmetry that the structure's symmetry forbids.", "The remaining notes are on the crystal's structure and ground state.", "r²SCAN puts the magnetic metals Cr, Fe and Co too low in energy beside many of their compounds, so one that has been made can seem unstable, most of all where that element is among its competing phases.", "r²SCAN can give a metal moments that are too large, or that the real one lacks, and can choose the wrong order."], "values": {"sites": {"Ir": {"isomer_shift_mm_per_s": 1.55, "quadrupole_splitting_mm_per_s": -0.96, "Vzz_1e21_V_per_m2": -6.23, "asymmetry": 0.08, "Vzz_axis": "along c", "contact_hyperfine_field_T": null}}}, "structure": {"cell": {"a": 3.697, "b": 3.705, "c": 3.826}, "sites": [["Mo", "1a", 0, 0, 0], ["Cr", "1f", 0.5, 0.5, 0], ["Ni", "1d", 0.5, 0, 0.5], ["Ir", "1g", 0, 0.5, 0.5]], "relaxed_in": "r²SCAN", "starting_structure": "a calculated one from the Alexandria database"}, "ground_state": {"method": "r²SCAN", "program": "dft", "energy_above_hull_meV_per_atom": 79, "magnetic_order": "ferrimagnetic"}, "notes_on_the_results": {"notes": ["The parameters are for atoms at rest. Velocities are for the γ ray of 73 keV. The splitting has the sign of eQVzz, for the ground level's tabulated quadrupole moment Q of +751 mb (Stone, IAEA, INDC(NDS)-0833, 2021).", "At Ir the calculation gives a contact hyperfine field of −38.6 T, counted as positive along the crystal's net spin moment.", "By Löwdin's projections in the DFT code, Ir's d orbitals hold 7.92 electrons, and dxy + dx²−y² − (dxz + dyz)/2 − dz² is +0.04, with z along the axis of Vzz. These counts move charge from anions to cations, so they compare only between sites with like neighbours, and to about 0.03 electron. A positive imbalance makes Vzz more positive, but uneven p orbitals, which aren't counted, often outweigh it.", "The isomer shift is against Ir metal, from the density at the nucleus by a straight line that is fitted to the measured shifts of 7 sites. So few sites make the known error itself unsure, and five of them are complex ions, which we calculated in salts of our own choice."]}, "run_times": {"this_property": ["r²SCAN single point with electric field gradients (4 atoms, 19,404 k-points, spin-polarised): 3.0 min on 16 vCPUs (Intel Xeon).", "r²SCAN single point with electric field gradients on a coarser k-mesh as a check (4 atoms, 7,514 k-points, spin-polarised): 88 s on 16 vCPUs (Intel Xeon).", "r²SCAN single point (4 atoms, 4,056 k-points, spin-polarised): 35 s on 16 vCPUs (AMD EPYC).", "Together these used 81 vCPU-minutes."]}}